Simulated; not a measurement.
{"formula": "La2ZnSe4", "space_group": "P2_1/m", "property": "spin–orbit splittings at the band edges", "method": {"name": "r²SCAN with spin–orbit coupling", "program": "dft", "known_error": "In our tests on 11 semiconductors with no atom heavier than tellurium, r²SCAN's split-off energies were typically 5% under the measured ones (in Carrier and Wei, arXiv:cond-mat/0403409), while its gaps are usually too narrow, and its spin splittings have had only one test against measurement (Sakano et al., arXiv:1205.3005)."}, "notes": ["The bands, and so the gap, were made self-consistent with spin–orbit coupling, with no atom moved.", "The crystal has an inversion, which with time reversal keeps every level twofold, so no band's spins are split.", "Coordinates of k are in the reciprocal axes of the conventional cell."], "caution": "The crystal's structure or ground state is in some doubt; see the notes after the results.", "structure": {"cell": {"a": 6.805, "b": 6.868, "c": 8.273, "beta": 107.83}, "sites": [["La", "2e", 0.2274, 0.25, 0.0576], ["La", "2e", 0.2431, 0.25, 0.5608], ["Zn", "2e", 0.76, 0.25, 0.1918], ["Se", "2e", 0.5648, 0.25, 0.8944], ["Se", "2e", 0.5649, 0.25, 0.3897], ["Se", "4f", 0.0113, 0.5105, 0.2564]], "relaxed_in": "r²SCAN+rVV10", "starting_structure": "a calculated one from the Alexandria database"}, "values": {"r²SCAN_gap_without_the_coupling_eV": 0.63, "r²SCAN_gap_with_the_coupling_eV": 0.6, "valence_top_at": "Γ", "conduction_bottom_at": "zone-boundary point k = (0.5, 0, 0)", "valence_spin_splitting_meV": 0, "valence_spin_splitting_coefficient_α_eV_Å": 0, "conduction_spin_splitting_meV": 0, "conduction_spin_splitting_coefficient_α_eV_Å": 0}, "measured": ["Measured on ZnLa2Se4 (phase not stated): band gap 1.86 eV."], "ground_state": {"method": "r²SCAN+rVV10", "program": "dft", "energy_above_hull_meV_per_atom": 85, "magnetic_order": "none"}, "notes_on_the_results": {"notes": ["Without the coupling, neither edge is a threefold level that lies clear of the other bands, so no split-off energy is given.", "The remaining notes are on the crystal's structure and ground state.", "At its size, the gap in r²SCAN+rVV10 is typically 20 to 40% too narrow, by our tests, and can be under half the real one."]}, "run_times": {"this_property": ["r²SCAN single point (14 atoms, 24 k-points): 10 s on 4 vCPUs (AMD EPYC).", "r²SCAN single point (14 atoms, 120 k-points): 12 s on 16 vCPUs (AMD EPYC).", "r²SCAN single point with band energies, 2 runs (14 atoms, 60 k-points): 10 s (bands at 21 k-points) and 21 s (bands at 130 k-points) on 16 vCPUs.", "r²SCAN single point with band energies (14 atoms, 60 k-points, bands at 10 k-points): 21 s on 4 vCPUs (AMD EPYC).", "r²SCAN+SOC single point with band energies (14 atoms, 48 k-points, with a search for the band edges over many further k-points): 23 s on 16 vCPUs (AMD EPYC).", "Together these used 20 vCPU-minutes."]}}